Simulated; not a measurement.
{"formula": "Rb3PaNp2Te6", "space_group": "C2/m", "property": "Mössbauer parameters", "of": {"nucleus": "237Np"}, "method": {"name": "r²SCAN+rVV10", "program": "dft", "known_error": "In our tests its isomer shifts missed 6 measured ones by 6 mm/s on average, of a range of 92."}, "notes": ["The parameters are for atoms at rest. They are calculated with harder PAW data than usual. Velocities are for the γ ray of 59.54 keV. The coupling is eQVzz, for the ground level's tabulated quadrupole moment Q of +3886 mb (Stone, IAEA, INDC(NDS)-0833, 2021).", "The isomer shift is against NpAl₂, from the density at the nucleus by a straight line that is fitted to the measured shifts of 6 sites. So few sites, of which only one is in a metal, make the known error itself unsure. The one of Np(VI) was missed by 16 mm/s when it was left out of the fit. We haven't compared this nucleus's calculated couplings with measured ones.", "Spin–orbit coupling is left out, which can move the gradients at and beside Pa, Np and Te. In our tests it moved some heavy elements' by next to nothing, and Bi's in Bi₂Se₃ by over half.", "The gradients are those of the magnetic state, whose order, uneven filling of the orbitals or slight distortion can give a site a gradient or an asymmetry that the structure's symmetry forbids.", "The remaining notes are on the crystal's structure and ground state.", "Few compounds of Pa have been made, so a missing competing phase is likelier than usual.", "A partly filled 5f shell has several states in r²SCAN, and a calculation can end in one that is up to 0.1 eV per atom above the lowest, with another gap and another ranking of the magnetic orders. In our tests, r²SCAN's volumes for metals with moments on uranium, plutonium or americium ran from 6% too small to 15% too large.", "The ground state's moments on protactinium and neptunium are the spins alone, without the orbital moments that spin–orbit coupling brings. The real moments on protactinium and neptunium, and their order, may be quite different, and in many such metals they vanish.", "DFT can miss strong correlation in the 5f bands of protactinium and neptunium, so the real states at the Fermi level may be quite different.", "r²SCAN+rVV10 can give a metal moments that are too large, or that the real one lacks, and can choose the wrong order."], "caution": "The crystal's structure or ground state is in some doubt; see the notes after the results.", "values": {"sites": {"Np": {"isomer_shift_mm_per_s": 26, "quadrupole_coupling_mm_per_s": null}}}, "structure": {"cell": {"a": 7.944, "b": 13.698, "c": 8.866, "beta": 107.21}, "sites": [["Rb", "2a", 0, 0, 0], ["Rb", "4g", 0, 0.3325, 0], ["Pa", "2d", 0, 0.5, 0.5], ["Np", "4h", 0, 0.1678, 0.5], ["Te", "4i", 0.239, 0, 0.7076], ["Te", "8j", 0.2353, 0.3349, 0.7078]], "relaxed_in": "r²SCAN+rVV10", "starting_structure": "a calculated one from the Alexandria database"}, "ground_state": {"method": "r²SCAN+rVV10", "program": "dft", "energy_above_hull_meV_per_atom": 10, "magnetic_order": "ferromagnetic", "kind_of_order_is_decided_in_this_method": false}, "notes_on_the_results": {"notes": ["At Np the calculation gives a quadrupole coupling eQVzz of +6.62 mm/s, from Vzz = +3.38 along c and η = 0.72, with Vzz in 10²¹ V/m².", "No quadrupole coupling is given as a value, since the f shell may be partly filled, and this calculation can't be relied on for which of its orbitals are filled.", "No hyperfine field is given, since at Np it usually comes mostly from the 5f electrons' orbital moment, which needs spin–orbit coupling.", "The remaining notes are on the crystal's structure and ground state.", "The magnetic order is undecided, since the states that were compared may fill their orbitals differently."]}, "run_times": {"this_property": ["r²SCAN+rVV10 single point with electric field gradients (12 atoms, 448 k-points, spin-polarised, 800 eV cutoff): 12 min on 32 vCPUs (Intel Xeon).", "r²SCAN+rVV10 single point with electric field gradients (12 atoms, 192 k-points, spin-polarised, 800 eV cutoff): 10 min on 16 vCPUs (AMD EPYC).", "Together these used 9.0 vCPU-hours."]}}